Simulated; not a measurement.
{"formula": "SrCoGe", "space_group": "Pnma", "property": "magnetic ground state among collinear orders", "method": {"name": "r²SCAN", "program": "dft", "known_error": "On insulators without a U in our tests, it told rightly whether a magnet has a net moment or is an antiferromagnet in 124 of 135, missed measured ordered moments by 0.4 μB on average, and gave an order to 9 of 22 that really have none. Its competing phases and elements may have used any of our builds. Put on one zero, their energies agreed within 0.13 meV per atom in nine of ten, but about one magnetic run in fifty ended in another state."}, "notes": ["The moments are spins alone, and a site's is that within a sphere whose radius is about 0.4 of its atom's shortest bond.", "r²SCAN puts the magnetic metals Cr, Fe and Co too low in energy beside many of their compounds, so one that has been made can seem unstable, most of all where that element is among its competing phases."], "caution": "Some of these results are doubtful; see the notes after them.", "structure": {"cell": {"a": 7.491, "b": 4.146, "c": 9.314}, "sites": [["Sr", "4c", 0.0039, 0.25, 0.1955], ["Co", "4c", 0.098, 0.25, 0.5112], ["Ge", "4c", 0.2886, 0.25, 0.9338]], "relaxed_in": "r²SCAN", "starting_structure": "a guess, made by putting other elements into a structure that a learned potential had relaxed, and scaling its cell"}, "values": {"magnetic_order": "antiferromagnetic", "kind_of_order_is_decided_in_this_method": true, "net_moment_μB_per_formula_unit": 0.0, "site_moments_μB": {"Co": [1.71, -1.71]}, "list_of_orders": [{"order": "the ground state's order (spins opposed in half of the Co–Co pairs at 2.50 Å, half at 5.62 Å, none at 5.85 Å and none at 6.11 Å)", "energy_meV_per_magnetic_atom": -33}, {"order": "spins opposed in half of the Co–Co pairs at 2.50 Å, half at 5.62 Å, none at 5.85 Å and all at 6.11 Å", "energy_meV_per_magnetic_atom": -31}, {"order": "spins opposed in half of the Co–Co pairs at 2.50 Å, half at 5.62 Å, half at 5.85 Å and half at 6.11 Å", "energy_meV_per_magnetic_atom": -31}, {"order": "spins opposed in half of the Co–Co pairs at 2.50 Å, half at 5.62 Å, all at 5.85 Å and all at 6.11 Å", "energy_meV_per_magnetic_atom": -24}, {"order": "parallel spins", "energy_meV_per_magnetic_atom": 0}, {"order": "spins opposed in all of the Co–Co pairs at 2.50 Å, half at 5.62 Å, half at 5.85 Å and half at 6.11 Å", "energy_meV_per_magnetic_atom": 54}]}, "ground_state": {"method": "r²SCAN", "program": "dft", "energy_above_hull_meV_per_atom": 173}, "notes_on_the_results": {"notes": ["By their coarse meshes of k-points, the list's energies can be several meV off.", "The crystal's relaxation moved far from the starting structure.", "Another structure of this formula, one built by analogy with a form of MgCoGe, in space group P4/nmm, lies 52 meV per atom below the crystal.", "Spins are opposed in half of the Co–Co pairs at 2.55 Å. The spins form (010) layers 2.1 Å apart, two up and two down.", "This is the lowest state found from 19 collinear starts. The list's distances and energies, per Co, are from rougher runs with fewer k-points, on the structure relaxed from parallel spins. With the two compared states relaxed and with the full k-points, this state lies 50 meV per Co below parallel spins. The list leaves out further states, from −19.8 up.", "By our own fit to the orders' energies, the couplings compete. So a non-collinear order, which this search leaves out, may be lower on the undistorted crystal, although this order's distortion can make up for that.", "In its magnetic order, a distortion strains the crystal by up to 0.4% and shifts atoms by up to 0.03 Å, which is averaged out in the structure that is given.", "Calculated moments can open a gap as narrow as this crystal's in one that is really a metal, as r²SCAN's do in TaSe₂, though a real gap may also be wider."]}}